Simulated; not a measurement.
{"material": "amorphous P₀.₆Ti₀.₄O₂.₃ on 4H-SiC", "family": "amorphous insulators on GaN and silicon carbide", "design": {"channel": "4H-SiC", "host": "P", "guest": "Ti", "share": 0.4, "nitrogen": 0}, "what": "one periodic stack of amorphous P₀.₆Ti₀.₄O₂.₃ and 4H-SiC(0001), with two interfaces", "formula": "Ti12C120H24O81P18Si120", "method": "Quenched from the melt with the learned potential PET-MAD, and partly relaxed in r²SCAN with the channel's inner planes held. The barriers use this stack's line-up, HSE06 edges for the channel, and dielectric-dependent PBE0 edges for the vibrating glass. The channel is two mirrored halves, whose backs are capped with hydrogen and face each other across a gap.", "check_against_measurements": {"summary": "Barriers for holes were compared with 18 photoemission values from three groups, mostly of simple oxides on GaN. A change of insulator within one group's values was 0.63 eV off, against 1.03 eV for predicting no change, but among the metal oxides alone it was hardly better than predicting no change. Barriers for electrons failed the same check (1.6 eV off, no better than no change), and oxynitrides, the interface's own dipole and the other properties are unchecked.", "properties": {"barrier for holes": {"bar": "missed, with an error in a change of 0.63 eV, where 0.5 was allowed and predicting no change gives 1.03", "least_change_taken_as_resolved": "0.65 eV"}}, "failed": {"barrier for electrons": "an error in a change of 1.63 eV, against a bar of 0.50 and 1.60 for predicting no change"}}, "caveats": ["The hybrid's gaps of these glasses can miss those of real films by about 2 eV either way. Silica's is 9.9 eV against a measured 8.9 (Afanas'ev and Stesmans, 2000), and MgO's barriers on GaN are 2.3 eV for holes and 0.1 for electrons, against a measured 1.2 and 2.8 (Supardan and colleagues, 2019)."], "caution": "Some of these results are doubtful; see the notes after them.", "quench_ps": 13.8, "barriers_ev": {"electrons": 1.856, "holes": 1.314}, "r2scan_gap_at_one_k_point_ev": 1.424, "largest_force_left_ev_angstrom": 0.141, "structure_from_learned_potential": {"lattice_angstrom": [[9.228, 5.328, 0.0], [-9.228, 5.328, 0.0], [0.0, 0.0, 46.357]], "sites_fractional": [["Si", 0.9996, 0.5056, 0.5895], ["Si", 0.1635, 0.829, 0.5919], ["Si", 0.0021, 0.0025, 0.5926], ["Si", 0.164, 0.3371, 0.5907], ["Si", 0.3265, 0.6672, 0.5924], ["Si", 0.3337, 0.171, 0.5887], ["Si", 0.498, 0.5032, 0.5883], ["Si", 0.6651, 0.8319, 0.5914], ["Si", 0.4998, 0.0104, 0.5913], ["Si", 0.6657, 0.3366, 0.5884], ["Si", 0.8243, 0.665, 0.5909], ["Si", 0.8392, 0.1766, 0.5928], ["C", 0.1667, 0.6689, 0.5761], ["C", 0.3298, 0.0005, 0.5777], ["C", 0.1657, 0.1692, 0.5779], ["C", 0.3314, 0.5034, 0.5777], ["C", 0.4985, 0.8378, 0.5805], ["C", 0.4993, 0.3369, 0.5757], ["C", 0.6642, 0.6694, 0.5757], ["C", 0.8331, 0.0026, 0.58], ["C", 0.6691, 0.17, 0.5775], ["C", 0.8307, 0.503, 0.5773], ["C", 0.9963, 0.8323, 0.5792], ["C", 1.0, 0.3379, 0.5767], ["Si", 0.1671, 0.667, 0.5364], ["Si", 0.3325, 0.9994, 0.5368], ["Si", 0.1661, 0.1668, 0.5368], ["Si", 0.3323, 0.5007, 0.5368], ["Si", 0.4995, 0.8342, 0.5377], ["Si", 0.4999, 0.334, 0.5357], ["Si", 0.6667, 0.6674, 0.5359], ["Si", 0.8333, 0.0005, 0.5377], ["Si", 0.6676, 0.1669, 0.5367], ["Si", 0.833, 0.5008, 0.5364], ["Si", 0.9992, 0.833, 0.5375], ["Si", 1.0, 0.334, 0.5366], ["C", 0.1667, 0.5, 0.5234], ["C", 0.3333, 0.8333, 0.5234], ["C", 0.1667, 1.0, 0.5234], ["C", 0.3333, 0.3333, 0.5234], ["C", 0.5, 0.6667, 0.5234], ["C", 0.5, 0.1667, 0.5234], ["C", 0.6667, 0.5, 0.5234], ["C", 0.8333, 0.8333, 0.5234], ["C", 0.6667, 1.0, 0.5234], ["C", 0.8333, 0.3333, 0.5234], ["C", 0.0, 0.6667, 0.5234], ["C", 0.0, 0.1667, 0.5234], ["Si", 0.1667, 0.5, 0.4825], ["Si", 0.3333, 0.8333, 0.4825], ["Si", 0.1667, 1.0, 0.4825], ["Si", 0.3333, 0.3333, 0.4825], ["Si", 0.5, 0.6667, 0.4825], ["Si", 0.5, 0.1667, 0.4825], ["Si", 0.6667, 0.5, 0.4825], ["Si", 0.8333, 0.8333, 0.4825], ["Si", 0.6667, 1.0, 0.4825], ["Si", 0.8333, 0.3333, 0.4825], ["Si", 0.0, 0.6667, 0.4825], ["Si", 0.0, 0.1667, 0.4825], ["C", 0.1667, 0.6667, 0.4689], ["C", 0.3333, 0.0, 0.4689], ["C", 0.1667, 0.1667, 0.4689], ["C", 0.3333, 0.5, 0.4689], ["C", 0.5, 0.8333, 0.4689], ["C", 0.5, 0.3333, 0.4689], ["C", 0.6667, 0.6667, 0.4689], ["C", 0.8333, 0.0, 0.4689], ["C", 0.6667, 0.1667, 0.4689], ["C", 0.8333, 0.5, 0.4689], ["C", 0.0, 0.8333, 0.4689], ["C", 0.0, 0.3333, 0.4689], ["Si", 0.1667, 0.6667, 0.4282], ["Si", 0.3333, 0.0, 0.4282], ["Si", 0.1667, 0.1667, 0.4282], ["Si", 0.3333, 0.5, 0.4282], ["Si", 0.5, 0.8333, 0.4282], ["Si", 0.5, 0.3333, 0.4282], ["Si", 0.6667, 0.6667, 0.4282], ["Si", 0.8333, 0.0, 0.4282], ["Si", 0.6667, 0.1667, 0.4282], ["Si", 0.8333, 0.5, 0.4282], ["Si", 0.0, 0.8333, 0.4282], ["Si", 0.0, 0.3333, 0.4282], ["C", 1.0, 0.5, 0.4148], ["C", 0.1667, 0.8333, 0.4148], ["C", 0.0, 0.0, 0.4148], ["C", 0.1667, 0.3333, 0.4148], ["C", 0.3333, 0.6667, 0.4148], ["C", 0.3333, 0.1667, 0.4148], ["C", 0.5, 0.5, 0.4148], ["C", 0.6667, 0.8333, 0.4148], ["C", 0.5, 1.0, 0.4148], ["C", 0.6667, 0.3333, 0.4148], ["C", 0.8333, 0.6667, 0.4148], ["C", 0.8333, 0.1667, 0.4148], ["Si", 1.0, 0.5, 0.3739], ["Si", 0.1667, 0.8333, 0.3739], ["Si", 0.0, 0.0, 0.3739], ["Si", 0.1667, 0.3333, 0.3739], ["Si", 0.3333, 0.6667, 0.3739], ["Si", 0.3333, 0.1667, 0.3739], ["Si", 0.5, 0.5, 0.3739], ["Si", 0.6667, 0.8333, 0.3739], ["Si", 0.5, 1.0, 0.3739], ["Si", 0.6667, 0.3333, 0.3739], ["Si", 0.8333, 0.6667, 0.3739], ["Si", 0.8333, 0.1667, 0.3739], ["C", 0.1667, 0.6667, 0.3603], ["C", 0.3333, 0.0, 0.3603], ["C", 0.1667, 0.1667, 0.3603], ["C", 0.3333, 0.5, 0.3603], ["C", 0.5, 0.8333, 0.3603], ["C", 0.5, 0.3333, 0.3603], ["C", 0.6667, 0.6667, 0.3603], ["C", 0.8333, 0.0, 0.3603], ["C", 0.6667, 0.1667, 0.3603], ["C", 0.8333, 0.5, 0.3603], ["C", 0.0, 0.8333, 0.3603], ["C", 0.0, 0.3333, 0.3603], ["H", 0.1667, 0.6667, 0.3372], ["H", 0.3333, 0.0, 0.3372], ["H", 0.1667, 0.1667, 0.3372], ["H", 0.3333, 0.5, 0.3372], ["H", 0.5, 0.8333, 0.3372], ["H", 0.5, 0.3333, 0.3372], ["H", 0.6667, 0.6667, 0.3372], ["H", 0.8333, 0.0, 0.3372], ["H", 0.6667, 0.1667, 0.3372], ["H", 0.8333, 0.5, 0.3372], ["H", 0.0, 0.8333, 0.3372], ["H", 0.0, 0.3333, 0.3372], ["Si", 0.0037, 0.5016, 0.0003], ["Si", 0.1687, 0.8362, 0.0017], ["Si", 0.0058, 0.0015, 0.0004], ["Si", 0.1689, 0.3391, 0.0003], ["Si", 0.3326, 0.665, 0.0006], ["Si", 0.3351, 0.1671, 0.0009], ["Si", 0.5046, 0.5028, 0.9989], ["Si", 0.6681, 0.8361, 0.0005], ["Si", 0.5056, 0.0018, 0.0004], ["Si", 0.6699, 0.3397, 0.9981], ["Si", 0.8337, 0.6695, 0.0007], ["Si", 0.8317, 0.165, 0.0002], ["C", 0.1681, 0.669, 0.0138], ["C", 0.3378, 0.0016, 0.0138], ["C", 0.1691, 0.1708, 0.0132], ["C", 0.3367, 0.5014, 0.0136], ["C", 0.4997, 0.8327, 0.0136], ["C", 0.5014, 0.3341, 0.0127], ["C", 0.6674, 0.6698, 0.0138], ["C", 0.8377, 0.0012, 0.0133], ["C", 0.6686, 0.1712, 0.0132], ["C", 0.8369, 0.5025, 0.013], ["C", 0.0017, 0.835, 0.0142], ["C", 0.9991, 0.3325, 0.0133], ["Si", 0.1667, 0.6671, 0.0546], ["Si", 0.3347, 0.0004, 0.0546], ["Si", 0.167, 0.1679, 0.0544], ["Si", 0.3344, 0.5002, 0.0543], ["Si", 0.4996, 0.8327, 0.0544], ["Si", 0.5003, 0.3334, 0.0539], ["Si", 0.6664, 0.6673, 0.0544], ["Si", 0.8344, 0.0001, 0.0544], ["Si", 0.667, 0.1682, 0.0541], ["Si", 0.8339, 0.5, 0.054], ["Si", 0.9998, 0.8333, 0.0548], ["Si", 0.9993, 0.3328, 0.0543], ["C", 0.1667, 0.5, 0.0678], ["C", 0.3333, 0.8333, 0.0678], ["C", 0.1667, 1.0, 0.0678], ["C", 0.3333, 0.3333, 0.0678], ["C", 0.5, 0.6667, 0.0678], ["C", 0.5, 0.1667, 0.0678], ["C", 0.6667, 0.5, 0.0678], ["C", 0.8333, 0.8333, 0.0678], ["C", 0.6667, 1.0, 0.0678], ["C", 0.8333, 0.3333, 0.0678], ["C", 0.0, 0.6667, 0.0678], ["C", 0.0, 0.1667, 0.0678], ["Si", 0.1667, 0.5, 0.1086], ["Si", 0.3333, 0.8333, 0.1086], ["Si", 0.1667, 1.0, 0.1086], ["Si", 0.3333, 0.3333, 0.1086], ["Si", 0.5, 0.6667, 0.1086], ["Si", 0.5, 0.1667, 0.1086], ["Si", 0.6667, 0.5, 0.1086], ["Si", 0.8333, 0.8333, 0.1086], ["Si", 0.6667, 1.0, 0.1086], ["Si", 0.8333, 0.3333, 0.1086], ["Si", 0.0, 0.6667, 0.1086], ["Si", 0.0, 0.1667, 0.1086], ["C", 0.1667, 0.6667, 0.1222], ["C", 0.3333, 0.0, 0.1222], ["C", 0.1667, 0.1667, 0.1222], ["C", 0.3333, 0.5, 0.1222], ["C", 0.5, 0.8333, 0.1222], ["C", 0.5, 0.3333, 0.1222], ["C", 0.6667, 0.6667, 0.1222], ["C", 0.8333, 0.0, 0.1222], ["C", 0.6667, 0.1667, 0.1222], ["C", 0.8333, 0.5, 0.1222], ["C", 0.0, 0.8333, 0.1222], ["C", 0.0, 0.3333, 0.1222], ["Si", 0.1667, 0.6667, 0.163], ["Si", 0.3333, 0.0, 0.163], ["Si", 0.1667, 0.1667, 0.163], ["Si", 0.3333, 0.5, 0.163], ["Si", 0.5, 0.8333, 0.163], ["Si", 0.5, 0.3333, 0.163], ["Si", 0.6667, 0.6667, 0.163], ["Si", 0.8333, 0.0, 0.163], ["Si", 0.6667, 0.1667, 0.163], ["Si", 0.8333, 0.5, 0.163], ["Si", 0.0, 0.8333, 0.163], ["Si", 0.0, 0.3333, 0.163], ["C", 1.0, 0.5, 0.1764], ["C", 0.1667, 0.8333, 0.1764], ["C", 0.0, 0.0, 0.1764], ["C", 0.1667, 0.3333, 0.1764], ["C", 0.3333, 0.6667, 0.1764], ["C", 0.3333, 0.1667, 0.1764], ["C", 0.5, 0.5, 0.1764], ["C", 0.6667, 0.8333, 0.1764], ["C", 0.5, 1.0, 0.1764], ["C", 0.6667, 0.3333, 0.1764], ["C", 0.8333, 0.6667, 0.1764], ["C", 0.8333, 0.1667, 0.1764], ["Si", 1.0, 0.5, 0.2173], ["Si", 0.1667, 0.8333, 0.2173], ["Si", 0.0, 0.0, 0.2173], ["Si", 0.1667, 0.3333, 0.2173], ["Si", 0.3333, 0.6667, 0.2173], ["Si", 0.3333, 0.1667, 0.2173], ["Si", 0.5, 0.5, 0.2173], ["Si", 0.6667, 0.8333, 0.2173], ["Si", 0.5, 1.0, 0.2173], ["Si", 0.6667, 0.3333, 0.2173], ["Si", 0.8333, 0.6667, 0.2173], ["Si", 0.8333, 0.1667, 0.2173], ["C", 0.1667, 0.6667, 0.2309], ["C", 0.3333, 0.0, 0.2309], ["C", 0.1667, 0.1667, 0.2309], ["C", 0.3333, 0.5, 0.2309], ["C", 0.5, 0.8333, 0.2309], ["C", 0.5, 0.3333, 0.2309], ["C", 0.6667, 0.6667, 0.2309], ["C", 0.8333, 0.0, 0.2309], ["C", 0.6667, 0.1667, 0.2309], ["C", 0.8333, 0.5, 0.2309], ["C", 0.0, 0.8333, 0.2309], ["C", 0.0, 0.3333, 0.2309], ["H", 0.1667, 0.6667, 0.2539], ["H", 0.3333, 0.0, 0.2539], ["H", 0.1667, 0.1667, 0.2539], ["H", 0.3333, 0.5, 0.2539], ["H", 0.5, 0.8333, 0.2539], ["H", 0.5, 0.3333, 0.2539], ["H", 0.6667, 0.6667, 0.2539], ["H", 0.8333, 0.0, 0.2539], ["H", 0.6667, 0.1667, 0.2539], ["H", 0.8333, 0.5, 0.2539], ["H", 0.0, 0.8333, 0.2539], ["H", 0.0, 0.3333, 0.2539], ["P", 0.2394, 0.3561, 0.7091], ["O", 0.0211, 0.0111, 0.6277], ["O", 0.5814, 0.379, 0.751], ["O", 0.1616, 0.8066, 0.6264], ["O", 0.0506, 0.7608, 0.8781], ["P", 0.2829, 0.932, 0.6868], ["Ti", 0.8754, 0.0649, 0.7652], ["O", 0.1712, 0.861, 0.9661], ["O", 0.6099, 0.5942, 0.911], ["O", 0.7625, 0.6068, 0.7658], ["O", 0.6771, 0.3673, 0.9633], ["O", 0.4359, 0.9679, 0.6791], ["Ti", 0.0916, 0.9795, 0.8818], ["O", 0.1947, 0.71, 0.8071], ["O", 0.3627, 0.509, 0.702], ["O", 0.161, 0.2683, 0.6816], ["Ti", 0.7856, 0.4835, 0.7356], ["O", 0.2153, 0.0032, 0.667], ["O", 0.5063, 0.6982, 0.8249], ["O", 0.6981, 0.3417, 0.7099], ["O", 0.03, 0.8684, 0.8083], ["O", 0.2715, 0.2619, 0.7284], ["O", 0.6425, 0.3259, 0.6241], ["O", 0.3171, 0.2947, 0.8389], ["O", 0.6519, 0.7786, 0.8711], ["P", 0.5035, 0.1968, 0.6377], ["O", 0.8899, 0.8087, 0.67], ["O", 0.4555, 0.2773, 0.8832], ["O", 0.169, 0.3664, 0.965], ["O", 0.757, 0.7714, 0.7192], ["O", 0.0728, 0.4631, 0.6691], ["P", 0.1358, 0.5471, 0.8061], ["Ti", 0.5714, 0.1508, 0.702], ["Ti", 0.5504, 0.6926, 0.7123], ["O", 0.5703, 0.0631, 0.7359], ["P", 0.5951, 0.5147, 0.7659], ["O", 0.8883, 0.6429, 0.7096], ["Ti", 0.6884, 0.526, 0.9423], ["O", 0.038, 0.0007, 0.9647], ["O", 0.4832, 0.7961, 0.7329], ["P", 0.9332, 0.9212, 0.8206], ["O", 0.9056, 0.077, 0.6731], ["P", 0.643, 0.6483, 0.6398], ["O", 0.613, 0.6256, 0.6711], ["O", 0.5315, 0.0003, 0.9651], ["P", 0.9082, 0.7034, 0.8937], ["O", 0.8207, 0.6685, 0.966], ["O", 0.1176, 0.8395, 0.7549], ["P", 0.6445, 0.8235, 0.8374], ["P", 0.5253, 0.9249, 0.7549], ["P", 0.6323, 0.6267, 0.8791], ["O", 0.8053, 0.1367, 0.965], ["P", 0.0464, 0.4075, 0.7521], ["O", 0.8541, 0.5814, 0.9161], ["Ti", 0.1866, 0.0437, 0.7446], ["O", 0.9723, 0.9729, 0.8515], ["O", 0.6572, 0.7932, 0.6271], ["O", 0.5074, 0.2274, 0.6689], ["O", 0.9571, 0.2643, 0.7674], ["P", 0.7694, 0.0307, 0.6931], ["O", 0.3658, 0.1903, 0.6242], ["Ti", 0.1504, 0.6478, 0.6485], ["O", 0.5327, 0.5876, 0.7461], ["Ti", 0.2025, 0.8766, 0.7878], ["O", 0.5132, 0.52, 0.86], ["Ti", 0.0406, 0.0005, 0.6667], ["O", 0.8641, 0.2057, 0.6272], ["O", 0.306, 0.6401, 0.9653], ["O", 0.259, 0.0458, 0.8582], ["O", 0.1799, 0.1806, 0.8852], ["O", 0.1176, 0.3855, 0.7245], ["O", 0.6628, 0.9512, 0.7706], ["O", 0.6682, 0.9983, 0.9192], ["O", 0.6681, 0.8638, 0.9653], ["O", 0.0282, 0.9286, 0.7091], ["O", 0.3094, 0.1362, 0.9653], ["O", 0.9215, 0.0361, 0.8028], ["O", 0.6727, 0.9708, 0.8362], ["O", 0.187, 0.9935, 0.9209], ["O", 0.183, 0.767, 0.6838], ["O", 0.9814, 0.453, 0.8114], ["O", 0.1565, 0.3365, 0.6256], ["O", 0.7676, 0.7942, 0.8222], ["P", 0.1703, 0.504, 0.9502], ["O", 0.3042, 0.6595, 0.6277], ["O", 0.5273, 0.5087, 0.9645], ["Ti", 0.404, 0.4877, 0.8261], ["O", 0.3103, 0.016, 0.7155], ["O", 0.6476, 0.8777, 0.6874], ["O", 0.5143, 0.4822, 0.7945], ["O", 0.7214, 0.14, 0.6836], ["O", 0.3991, 0.8959, 0.7734], ["P", 0.8876, 0.783, 0.7036], ["P", 0.3192, 0.2108, 0.867], ["O", 0.5027, 0.0567, 0.6266], ["O", 0.9992, 0.5246, 0.624], ["O", 0.5105, 0.5189, 0.6241], ["P", 0.6681, 0.9997, 0.9502], ["O", 0.0335, 0.5032, 0.9651], ["O", 0.7778, 0.6328, 0.8699], ["O", 0.9473, 0.4649, 0.7433], ["O", 0.172, 0.5065, 0.9192], ["O", 0.1702, 0.5207, 0.7709], ["O", 0.0231, 0.0489, 0.7541], ["P", 0.1749, 0.998, 0.9522], ["O", 0.2389, 0.5009, 0.8203], ["Ti", 0.0236, 0.2936, 0.6543], ["O", 0.9124, 0.8414, 0.9049], ["O", 0.2787, 0.0736, 0.7778], ["O", 0.7792, 0.6455, 0.6264], ["O", 0.824, 0.0622, 0.7237]]}, "structure_after_r2scan": {"lattice_angstrom": [[9.228, 5.328, 0.0], [-9.228, 5.328, 0.0], [0.0, 0.0, 46.357]], "sites_fractional": [["Si", 0.9979, 0.5026, 0.5898], ["Si", 0.1638, 0.826, 0.5922], ["Si", 0.0021, 0.9984, 0.5929], ["Si", 0.1639, 0.333, 0.5909], ["Si", 0.3254, 0.6627, 0.5922], ["Si", 0.3336, 0.1678, 0.5893], ["Si", 0.4968, 0.4996, 0.5882], ["Si", 0.6643, 0.8283, 0.5918], ["Si", 0.4993, 0.0064, 0.5913], ["Si", 0.6646, 0.333, 0.5889], ["Si", 0.8237, 0.6617, 0.5907], ["Si", 0.8388, 0.1727, 0.5931], ["C", 0.1656, 0.6656, 0.5761], ["C", 0.3297, 0.998, 0.5777], ["C", 0.1656, 0.1657, 0.578], ["C", 0.3304, 0.4996, 0.5775], ["C", 0.4979, 0.8344, 0.5806], ["C", 0.4986, 0.3339, 0.5759], ["C", 0.6635, 0.6667, 0.5757], ["C", 0.8328, 0.9992, 0.5802], ["C", 0.6689, 0.1671, 0.5776], ["C", 0.8291, 0.4995, 0.5772], ["C", 0.9961, 0.8292, 0.5792], ["C", 0.9998, 0.3354, 0.5771], ["Si", 0.1668, 0.6664, 0.5365], ["Si", 0.3322, 0.9989, 0.537], ["Si", 0.1662, 0.1661, 0.537], ["Si", 0.332, 0.5, 0.5368], ["Si", 0.4994, 0.8336, 0.5378], ["Si", 0.4997, 0.3335, 0.5359], ["Si", 0.6666, 0.6671, 0.536], ["Si", 0.8332, 0.9998, 0.538], ["Si", 0.6677, 0.1665, 0.5369], ["Si", 0.8326, 0.5, 0.5365], ["Si", 0.9991, 0.8323, 0.5376], ["Si", 0.0, 0.3337, 0.5369], ["C", 0.1667, 0.5, 0.5234], ["C", 0.3333, 0.8333, 0.5234], ["C", 0.1667, 1.0, 0.5234], ["C", 0.3333, 0.3333, 0.5234], ["C", 0.5, 0.6667, 0.5234], ["C", 0.5, 0.1667, 0.5234], ["C", 0.6667, 0.5, 0.5234], ["C", 0.8333, 0.8333, 0.5234], ["C", 0.6667, 1.0, 0.5234], ["C", 0.8333, 0.3333, 0.5234], ["C", 0.0, 0.6667, 0.5234], ["C", 0.0, 0.1667, 0.5234], ["Si", 0.1667, 0.5, 0.4825], ["Si", 0.3333, 0.8333, 0.4825], ["Si", 0.1667, 1.0, 0.4825], ["Si", 0.3333, 0.3333, 0.4825], ["Si", 0.5, 0.6667, 0.4825], ["Si", 0.5, 0.1667, 0.4825], ["Si", 0.6667, 0.5, 0.4825], ["Si", 0.8333, 0.8333, 0.4825], ["Si", 0.6667, 1.0, 0.4825], ["Si", 0.8333, 0.3333, 0.4825], ["Si", 0.0, 0.6667, 0.4825], ["Si", 0.0, 0.1667, 0.4825], ["C", 0.1667, 0.6667, 0.4689], ["C", 0.3333, 0.0, 0.4689], ["C", 0.1667, 0.1667, 0.4689], ["C", 0.3333, 0.5, 0.4689], ["C", 0.5, 0.8333, 0.4689], ["C", 0.5, 0.3333, 0.4689], ["C", 0.6667, 0.6667, 0.4689], ["C", 0.8333, 0.0, 0.4689], ["C", 0.6667, 0.1667, 0.4689], ["C", 0.8333, 0.5, 0.4689], ["C", 0.0, 0.8333, 0.4689], ["C", 0.0, 0.3333, 0.4689], ["Si", 0.1667, 0.6667, 0.4282], ["Si", 0.3333, 0.0, 0.4282], ["Si", 0.1667, 0.1667, 0.4282], ["Si", 0.3333, 0.5, 0.4282], ["Si", 0.5, 0.8333, 0.4282], ["Si", 0.5, 0.3333, 0.4282], ["Si", 0.6667, 0.6667, 0.4282], ["Si", 0.8333, 0.0, 0.4282], ["Si", 0.6667, 0.1667, 0.4282], ["Si", 0.8333, 0.5, 0.4282], ["Si", 0.0, 0.8333, 0.4282], ["Si", 0.0, 0.3333, 0.4282], ["C", 1.0, 0.5, 0.4148], ["C", 0.1667, 0.8333, 0.4148], ["C", 0.0, 0.0, 0.4148], ["C", 0.1667, 0.3333, 0.4148], ["C", 0.3333, 0.6667, 0.4148], ["C", 0.3333, 0.1667, 0.4148], ["C", 0.5, 0.5, 0.4148], ["C", 0.6667, 0.8333, 0.4148], ["C", 0.5, 1.0, 0.4148], ["C", 0.6667, 0.3333, 0.4148], ["C", 0.8333, 0.6667, 0.4148], ["C", 0.8333, 0.1667, 0.4148], ["Si", 1.0, 0.5, 0.3739], ["Si", 0.1667, 0.8333, 0.3739], ["Si", 0.0, 0.0, 0.3739], ["Si", 0.1667, 0.3333, 0.3739], ["Si", 0.3333, 0.6667, 0.3739], ["Si", 0.3333, 0.1667, 0.3739], ["Si", 0.5, 0.5, 0.3739], ["Si", 0.6667, 0.8333, 0.3739], ["Si", 0.5, 1.0, 0.3739], ["Si", 0.6667, 0.3333, 0.3739], ["Si", 0.8333, 0.6667, 0.3739], ["Si", 0.8333, 0.1667, 0.3739], ["C", 0.1667, 0.6667, 0.3603], ["C", 0.3333, 0.0, 0.3603], ["C", 0.1667, 0.1667, 0.3603], ["C", 0.3333, 0.5, 0.3603], ["C", 0.5, 0.8333, 0.3603], ["C", 0.5, 0.3333, 0.3603], ["C", 0.6667, 0.6667, 0.3603], ["C", 0.8333, 0.0, 0.3603], ["C", 0.6667, 0.1667, 0.3603], ["C", 0.8333, 0.5, 0.3603], ["C", 0.0, 0.8333, 0.3603], ["C", 0.0, 0.3333, 0.3603], ["H", 0.1667, 0.6667, 0.3372], ["H", 0.3333, 0.0, 0.3372], ["H", 0.1667, 0.1667, 0.3372], ["H", 0.3333, 0.5, 0.3372], ["H", 0.5, 0.8333, 0.3372], ["H", 0.5, 0.3333, 0.3372], ["H", 0.6667, 0.6667, 0.3372], ["H", 0.8333, 0.0, 0.3372], ["H", 0.6667, 0.1667, 0.3372], ["H", 0.8333, 0.5, 0.3372], ["H", 0.0, 0.8333, 0.3372], ["H", 0.0, 0.3333, 0.3372], ["Si", 0.003, 0.5005, 0.0002], ["Si", 0.1681, 0.8345, 0.0019], ["Si", 0.0048, 0.0001, 0.0005], ["Si", 0.1684, 0.3378, 0.0003], ["Si", 0.3321, 0.6639, 0.0005], ["Si", 0.3343, 0.1658, 0.0008], ["Si", 0.504, 0.5016, 0.9991], ["Si", 0.6674, 0.8351, 0.0003], ["Si", 0.5047, 0.0007, 0.0004], ["Si", 0.6691, 0.3377, 0.9984], ["Si", 0.8332, 0.6683, 0.0007], ["Si", 0.8312, 0.1642, 0.0001], ["C", 0.1676, 0.6679, 0.0139], ["C", 0.3373, 0.0006, 0.0139], ["C", 0.1685, 0.1699, 0.0132], ["C", 0.3363, 0.5004, 0.0137], ["C", 0.499, 0.8316, 0.0136], ["C", 0.5005, 0.3326, 0.0129], ["C", 0.6673, 0.6694, 0.0138], ["C", 0.8372, 0.0003, 0.0132], ["C", 0.6681, 0.1699, 0.0133], ["C", 0.8365, 0.5015, 0.0131], ["C", 0.001, 0.8337, 0.0143], ["C", 0.9985, 0.3314, 0.0134], ["Si", 0.1666, 0.667, 0.0545], ["Si", 0.3349, 0.0003, 0.0545], ["Si", 0.1669, 0.1678, 0.0542], ["Si", 0.3344, 0.5, 0.0542], ["Si", 0.4993, 0.8323, 0.0543], ["Si", 0.4999, 0.3329, 0.0539], ["Si", 0.6663, 0.6673, 0.0542], ["Si", 0.8345, 0.9998, 0.0542], ["Si", 0.6669, 0.1679, 0.0541], ["Si", 0.834, 0.4998, 0.0539], ["Si", 0.9995, 0.8329, 0.0547], ["Si", 0.999, 0.3324, 0.0542], ["C", 0.1667, 0.5, 0.0678], ["C", 0.3333, 0.8333, 0.0678], ["C", 0.1667, 1.0, 0.0678], ["C", 0.3333, 0.3333, 0.0678], ["C", 0.5, 0.6667, 0.0678], ["C", 0.5, 0.1667, 0.0678], ["C", 0.6667, 0.5, 0.0678], ["C", 0.8333, 0.8333, 0.0678], ["C", 0.6667, 1.0, 0.0678], ["C", 0.8333, 0.3333, 0.0678], ["C", 0.0, 0.6667, 0.0678], ["C", 0.0, 0.1667, 0.0678], ["Si", 0.1667, 0.5, 0.1086], ["Si", 0.3333, 0.8333, 0.1086], ["Si", 0.1667, 1.0, 0.1086], ["Si", 0.3333, 0.3333, 0.1086], ["Si", 0.5, 0.6667, 0.1086], ["Si", 0.5, 0.1667, 0.1086], ["Si", 0.6667, 0.5, 0.1086], ["Si", 0.8333, 0.8333, 0.1086], ["Si", 0.6667, 1.0, 0.1086], ["Si", 0.8333, 0.3333, 0.1086], ["Si", 0.0, 0.6667, 0.1086], ["Si", 0.0, 0.1667, 0.1086], ["C", 0.1667, 0.6667, 0.1222], ["C", 0.3333, 0.0, 0.1222], ["C", 0.1667, 0.1667, 0.1222], ["C", 0.3333, 0.5, 0.1222], ["C", 0.5, 0.8333, 0.1222], ["C", 0.5, 0.3333, 0.1222], ["C", 0.6667, 0.6667, 0.1222], ["C", 0.8333, 0.0, 0.1222], ["C", 0.6667, 0.1667, 0.1222], ["C", 0.8333, 0.5, 0.1222], ["C", 0.0, 0.8333, 0.1222], ["C", 0.0, 0.3333, 0.1222], ["Si", 0.1667, 0.6667, 0.163], ["Si", 0.3333, 0.0, 0.163], ["Si", 0.1667, 0.1667, 0.163], ["Si", 0.3333, 0.5, 0.163], ["Si", 0.5, 0.8333, 0.163], ["Si", 0.5, 0.3333, 0.163], ["Si", 0.6667, 0.6667, 0.163], ["Si", 0.8333, 0.0, 0.163], ["Si", 0.6667, 0.1667, 0.163], ["Si", 0.8333, 0.5, 0.163], ["Si", 0.0, 0.8333, 0.163], ["Si", 0.0, 0.3333, 0.163], ["C", 1.0, 0.5, 0.1764], ["C", 0.1667, 0.8333, 0.1764], ["C", 0.0, 0.0, 0.1764], ["C", 0.1667, 0.3333, 0.1764], ["C", 0.3333, 0.6667, 0.1764], ["C", 0.3333, 0.1667, 0.1764], ["C", 0.5, 0.5, 0.1764], ["C", 0.6667, 0.8333, 0.1764], ["C", 0.5, 1.0, 0.1764], ["C", 0.6667, 0.3333, 0.1764], ["C", 0.8333, 0.6667, 0.1764], ["C", 0.8333, 0.1667, 0.1764], ["Si", 1.0, 0.5, 0.2173], ["Si", 0.1667, 0.8333, 0.2173], ["Si", 0.0, 0.0, 0.2173], ["Si", 0.1667, 0.3333, 0.2173], ["Si", 0.3333, 0.6667, 0.2173], ["Si", 0.3333, 0.1667, 0.2173], ["Si", 0.5, 0.5, 0.2173], ["Si", 0.6667, 0.8333, 0.2173], ["Si", 0.5, 1.0, 0.2173], ["Si", 0.6667, 0.3333, 0.2173], ["Si", 0.8333, 0.6667, 0.2173], ["Si", 0.8333, 0.1667, 0.2173], ["C", 0.1667, 0.6667, 0.2309], ["C", 0.3333, 0.0, 0.2309], ["C", 0.1667, 0.1667, 0.2309], ["C", 0.3333, 0.5, 0.2309], ["C", 0.5, 0.8333, 0.2309], ["C", 0.5, 0.3333, 0.2309], ["C", 0.6667, 0.6667, 0.2309], ["C", 0.8333, 0.0, 0.2309], ["C", 0.6667, 0.1667, 0.2309], ["C", 0.8333, 0.5, 0.2309], ["C", 0.0, 0.8333, 0.2309], ["C", 0.0, 0.3333, 0.2309], ["H", 0.1667, 0.6667, 0.2539], ["H", 0.3333, 0.0, 0.2539], ["H", 0.1667, 0.1667, 0.2539], ["H", 0.3333, 0.5, 0.2539], ["H", 0.5, 0.8333, 0.2539], ["H", 0.5, 0.3333, 0.2539], ["H", 0.6667, 0.6667, 0.2539], ["H", 0.8333, 0.0, 0.2539], ["H", 0.6667, 0.1667, 0.2539], ["H", 0.8333, 0.5, 0.2539], ["H", 0.0, 0.8333, 0.2539], ["H", 0.0, 0.3333, 0.2539], ["P", 0.2361, 0.3296, 0.7094], ["O", 0.022, 0.0015, 0.628], ["O", 0.584, 0.3499, 0.7537], ["O", 0.1649, 0.8015, 0.6265], ["O", 0.0423, 0.742, 0.8776], ["P", 0.2793, 0.9143, 0.6871], ["Ti", 0.871, 0.0375, 0.7658], ["O", 0.1706, 0.8586, 0.9663], ["O", 0.6033, 0.5829, 0.9118], ["O", 0.7652, 0.5829, 0.7659], ["O", 0.6753, 0.3623, 0.9636], ["O", 0.431, 0.9486, 0.679], ["Ti", 0.091, 0.9664, 0.8821], ["O", 0.1921, 0.6831, 0.8086], ["O", 0.3648, 0.4777, 0.7015], ["O", 0.1531, 0.2427, 0.6821], ["Ti", 0.787, 0.4581, 0.7367], ["O", 0.2161, 0.9915, 0.668], ["O", 0.5016, 0.6752, 0.8243], ["O", 0.6928, 0.3163, 0.7112], ["O", 0.0238, 0.8467, 0.8094], ["O", 0.2586, 0.2309, 0.7292], ["O", 0.6408, 0.3194, 0.6246], ["O", 0.3244, 0.2697, 0.8367], ["O", 0.641, 0.7605, 0.8709], ["P", 0.5036, 0.1884, 0.6382], ["O", 0.8922, 0.7851, 0.6702], ["O", 0.465, 0.2488, 0.88], ["O", 0.1679, 0.3643, 0.965], ["O", 0.7565, 0.7469, 0.7191], ["O", 0.074, 0.4489, 0.6677], ["P", 0.1325, 0.5203, 0.8068], ["Ti", 0.5688, 0.1262, 0.7027], ["Ti", 0.5477, 0.6647, 0.7125], ["O", 0.5647, 0.0277, 0.7353], ["P", 0.5974, 0.4889, 0.7666], ["O", 0.8867, 0.616, 0.7098], ["Ti", 0.6875, 0.521, 0.9433], ["O", 0.0373, 0.9984, 0.9648], ["O", 0.4726, 0.7589, 0.7342], ["P", 0.9288, 0.9017, 0.8215], ["O", 0.8968, 0.049, 0.6728], ["P", 0.641, 0.6413, 0.6395], ["O", 0.6136, 0.615, 0.6707], ["O", 0.5304, 0.9995, 0.9651], ["P", 0.9019, 0.6891, 0.8935], ["O", 0.8217, 0.6662, 0.9659], ["O", 0.1159, 0.8106, 0.7567], ["P", 0.6369, 0.803, 0.837], ["P", 0.5195, 0.892, 0.7552], ["P", 0.6225, 0.6101, 0.8798], ["O", 0.8039, 0.1356, 0.9649], ["P", 0.0508, 0.3842, 0.7526], ["O", 0.8479, 0.569, 0.9163], ["Ti", 0.1787, 0.0126, 0.7458], ["O", 0.9675, 0.9568, 0.8522], ["O", 0.6558, 0.7873, 0.6274], ["O", 0.5086, 0.2114, 0.6697], ["O", 0.9711, 0.2388, 0.7673], ["P", 0.7664, 0.0083, 0.6939], ["O", 0.3663, 0.1834, 0.6249], ["Ti", 0.1481, 0.6371, 0.6481], ["O", 0.5349, 0.5556, 0.7453], ["Ti", 0.2002, 0.8514, 0.7896], ["O", 0.499, 0.4982, 0.8621], ["Ti", 0.0368, 0.9793, 0.6669], ["O", 0.8646, 0.198, 0.6276], ["O", 0.3046, 0.638, 0.9653], ["O", 0.2539, 0.0182, 0.8575], ["O", 0.1923, 0.1682, 0.8834], ["O", 0.1235, 0.3728, 0.7243], ["O", 0.6593, 0.9184, 0.7701], ["O", 0.6663, 0.998, 0.9192], ["O", 0.6668, 0.8631, 0.9651], ["O", 0.027, 0.9018, 0.7097], ["O", 0.3084, 0.1335, 0.9653], ["O", 0.9173, 0.0169, 0.8039], ["O", 0.6613, 0.9487, 0.8348], ["O", 0.1837, 0.9877, 0.9212], ["O", 0.177, 0.75, 0.6836], ["O", 0.9771, 0.4259, 0.8109], ["O", 0.1585, 0.3267, 0.6257], ["O", 0.7632, 0.7749, 0.8231], ["P", 0.1692, 0.5017, 0.9503], ["O", 0.3008, 0.6482, 0.6273], ["O", 0.5268, 0.5061, 0.9648], ["Ti", 0.4019, 0.465, 0.8263], ["O", 0.3047, 0.9895, 0.7168], ["O", 0.641, 0.8559, 0.6897], ["O", 0.5189, 0.4653, 0.7952], ["O", 0.7187, 0.1178, 0.6841], ["O", 0.3974, 0.87, 0.7742], ["P", 0.8869, 0.7567, 0.7038], ["P", 0.3261, 0.1861, 0.8648], ["O", 0.5033, 0.0495, 0.6266], ["O", 0.993, 0.5219, 0.6241], ["O", 0.5077, 0.514, 0.6238], ["P", 0.6667, 0.9991, 0.9502], ["O", 0.0326, 0.5015, 0.965], ["O", 0.7683, 0.6172, 0.8703], ["O", 0.9451, 0.4343, 0.7443], ["O", 0.1707, 0.5028, 0.9192], ["O", 0.1726, 0.4988, 0.7717], ["O", 0.0075, 0.0016, 0.7556], ["P", 0.1737, 0.9947, 0.9525], ["O", 0.2322, 0.4713, 0.8216], ["Ti", 0.0246, 0.2778, 0.6543], ["O", 0.9104, 0.8288, 0.9047], ["O", 0.273, 0.0456, 0.7789], ["O", 0.7762, 0.6384, 0.6259], ["O", 0.8282, 0.0455, 0.724]]}, "definitions": "The barrier for holes is the channel's valence edge less the insulator's, and that for electrons is the insulator's conduction edge less the channel's. By our own rule, the glass's valence edge passes over one filled level for every 20 anions, which in oxides usually puts it 0.2 to 0.7 eV under the highest, and with nitrogen can put it further. Its conduction edge passes over up to as many empty levels that are spread over fewer than ten atoms.", "notes_on_the_results": {"known_limit": "Against 12 measured cases on GaN and SiC, ten of this method's conduction edges were within about 0.8 eV, as often high as low. MgO's was about 3 eV too low, and that of an oxide of Al and Ti 1.5 eV too high. So a change in the barrier for electrons between insulators was no better than predicting none. "}, "run_times": ["r²SCAN and HSE06 on the channel's crystal (8 atoms): 8 s on 16 vCPUs (Intel Xeon).", "melt, quench and vibrations of the glass with PET-MAD, 6 runs (109 atoms): 1,399 to 1,584 s each on 4 vCPUs (AMD EPYC, Intel Xeon).", "r²SCAN relaxation of the glass in the DFT code, 6 runs (109 atoms): 301 to 1,093 s each on 16 vCPUs (AMD EPYC, Intel Xeon).", "levels of the glass in the DFT code, once with HSE06 and twice with dielectric-dependent PBE0, 6 runs (109 atoms): 375 to 1,435 s each on 16 vCPUs (AMD EPYC, Intel Xeon).", "melt and quench of the insulator on the channel with PET-MAD, 10 runs (279 atoms): 791 to 1,833 s each on 16 vCPUs (AMD EPYC, Intel Xeon).", "r²SCAN relaxation of the stack in the DFT code, 10 runs (375 atoms): 263 to 806 s each on 16 vCPUs (AMD EPYC, Intel Xeon)."]}